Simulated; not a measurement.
{"formula": "TlSbP2Se6", "space_group": "P2_1", "property": "point defect", "of": {"defect": "Cl on Se's site", "site": ["Se", "2a", 0.086, 0.7041, 0.2254]}, "method": {"name": "r²SCAN+rVV10 supercell at one k-point, searched from several starting structures in PBEsol, corrected for its size, and set against HSE06's band edges", "program": "VASP 6.6.1, with our DFT code for the band edges and the permittivity, and pydefect 0.10.1 for the correction"}, "notes": ["Only the nearest neighbours are listed, so longer bonds may be left out.", "The remaining notes are on the crystal's structure and ground state.", "The gap in r²SCAN+rVV10 is typically 20 to 30% too narrow, by our tests."], "structure": {"cell": {"a": 6.867, "b": 7.917, "c": 9.946, "beta": 90.57}, "sites": [["Tl", "2a", 0.1873, 0, 0.0028], ["Sb", "2a", 0.3176, 0.7172, 0.4847], ["P", "2a", 0.1943, 0.2945, 0.3213], ["P", "2a", 0.3017, 0.5068, 0.1902], ["Se", "2a", 0.0768, 0.7011, 0.7634], ["Se", "2a", 0.086, 0.7041, 0.2254], ["Se", "2a", 0.1533, 0.4147, 0.5238], ["Se", "2a", 0.3394, 0.4115, 0.9924], ["Se", "2a", 0.4214, 0.0967, 0.3208], ["Se", "2a", 0.4315, 0.0873, 0.6967]], "relaxed_in": "r²SCAN+rVV10", "starting_structure": "a calculated one from the Materials Project"}, "values": {"host_band_gap_eV": 2.07, "stable_charges": [1, -1], "transition_levels": [{"charges": "+1/-1", "above_valence_band_eV": 1.12, "below_conduction_band_eV": 0.95}], "formation_energy_with_fermi_level_at_valence_band_top_eV": {"+1": -0.3, "-1": 1.95}, "formation_energy_with_fermi_level_in_mid_gap_eV": 0.74, "growth_for_these_energies": {"favours_the_defect": "most", "chemical_potentials_from_elements_at_0_K_eV": {"Cl": -1.2, "Se": -0.02}, "in_equilibrium_with": ["solid Sb₄(P₂Se₆)₃ from the Materials Project", "solid PSe from the Materials Project", "solid Tl₂SbCl₅ (structure by analogy)"]}}, "ground_state": {"method": "r²SCAN+rVV10", "program": "our DFT code", "energy_above_hull_meV_per_atom": 0, "magnetic_order": "none"}, "notes_on_the_results": {"notes": ["Charges from +3 to −1 were calculated, in a supercell of 60 atoms whose images lie 10.5 Å apart. There, at one mean-value k-point, away from Γ, VASP relaxed 18 defect structures with PBEsol, and then, with r²SCAN+rVV10, the best at each charge that the defect held. A relaxation stops, often at its first step in the second functional, once it is predicted to gain under 4 meV more in the first or 8 meV in the second, and that gain is counted. One that runs out of steps may have up to 50 meV left. The size correction (after Kumagai and Oba) uses a static permittivity of 14 to 27 by axis. Of three sites it is on the one that is lowest at a charge of +1, by 0.00 and 0.39 eV in PBEsol. Its other charges were started only there, and on another site its levels may differ. Of the six sites that Se has, only three were calculated.", "Aligned by the mean electrostatic potential, HSE06's valence-band top lies 0.19 eV below r²SCAN+rVV10's, and its conduction-band bottom 0.20 eV above r²SCAN+rVV10's, whose gap is 1.68 eV with the supercell's settings. These values leave out spin–orbit coupling, which narrows the ground state's gap by 0.08 eV. Unless it is said below, a deep level stays put while those edges move, so its depth changes by that edge's shift.", "The level (+1/−1) takes more than one electron at once (negative U), and there the charge 0 lies 0.32 eV higher with its electron self-trapped (and its self-interaction taken out).", "At a charge of +1, it has 1 P at 2.09 Å, where Se had 1 P at 2.18 Å. At a charge of −1, it has 1 Sb at 2.68 Å, 1 P at 3.00 Å, 1 Se at 3.06 Å and 1 Tl at 3.13 Å, where Se had 1 P at 2.18 Å and 1 Tl at 3.30 Å, and lies 0.5 Å off the site, and one Se atom has moved 1.0 Å away from the defect's site.", "The following capture's numbers are only for information, and aren't settled, since one of its two states is never stable. At a charge of 0 the defect can capture a hole from the valence-band top, which frees 1.44 eV. The atoms then move, by 8.0 amu^½ Å in mass-weighted distance, and give 0.92 eV to phonons, so the emission peaks at 0.52 eV. Of that relaxation, 0.09 eV is the correction for the cell's size, mostly for the ions' polarisation beyond it. The motion and its forces are only those within the cell. By the forces that set off that motion, the phonons' mean energy is 15 meV, and so the Huang–Rhys factor is 62. That makes the band 0.28 eV wide at half its height in the cold, and 0.52 eV at 300 K. The two states' parabolas cross 0.07 eV up, which is the classical barrier to capture without light. Any error in HSE06's gap passes into these energies. This capture is at the level (+1/0), 1.44 eV above the valence-band top and 0.63 eV below the conduction-band bottom. That isn't among the levels above, since the state at a charge of 0 misses being stable by 0.32 eV where it comes nearest. In that state the electron traps itself. 25% of its orbital is on one P, with 21% on one Cl and 27% in all on two Se nearby. The P's bond to Cl, of 2.09 Å, lengthens by 0.50 Å, its 2 bonds to Se, of 2.10 to 2.17 Å, lengthen by between 0.03 and 0.06 Å, and its bond to P, of 2.24 Å, hardly changes.", "With the Fermi level at the valence-band top, the formation energy is 1.15 eV at a charge of 0. By these runs that charge is never stable.", "Cl₂ is taken as no richer than at 1000 K and 1 bar, and all else is at 0 K. With the Fermi level less than 0.30 eV above the valence-band top, or less than 0.13 eV below the conduction-band bottom, its energy is below zero, so it would form until it had pushed the Fermi level back."], "on_the_method": {"known_error": "Twenty donors' levels were 0.15 eV from measured ones on average, but the seven deeper than 0.1 eV were 0.4 off and the worst 1.4; formation energies were 0.5 eV off for Schottky and Frenkel pairs, nearly all in halides, and a like calculation of neutral oxygen vacancies was 0.8 eV off."}}, "run_times": {"this_property": ["Our DFT code, r²SCAN single point (20 atoms, 24 k-points): 30 s on 4 vCPUs (AMD EPYC).", "Our DFT code, r²SCAN single point (20 atoms, 72 k-points): 20 s on 16 vCPUs (AMD EPYC).", "Our DFT code, r²SCAN single point with band energies, 3 runs (20 atoms, 24 k-points): from 17 s (bands at 20 k-points) to 26 s (bands at 54 k-points) on 16 vCPUs (AMD EPYC), summing to 62 s.", "Our DFT code, r²SCAN single point with band energies (20 atoms, 36 k-points, bands at 4 k-points): 58 s on 4 vCPUs (Intel Xeon).", "Our DFT code, HSE06 single point with band energies (20 atoms, 24 k-points, bands at 4 k-points): 6.2 min on 32 vCPUs (Intel Xeon).", "Our DFT code, r²SCAN DFPT Γ-point phonons, permittivity and Born charges with their ground state (20 atoms, 36 k-points, further k-points of its own for the field's response): 3.2 min on 16 vCPUs (Intel Xeon).", "pydefect, finite-size charge corrections, 36 runs: 1 to 4 s each on 4 vCPUs, summing to 96 s.", "Its runs, timed or not, include those on the perfect crystal, and any on an element, but not those behind its hull of competing phases."]}}